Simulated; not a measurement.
{"formula": "Mn5Fe5Ga2", "space_group": "C2/m", "property": "magnetic moments under pressure", "method": {"name": "r²SCAN, from cells of slightly less and more volume with the shape and atoms relaxed, at 0 K", "program": "dft", "known_error": "In our tests of r²SCAN on three strongly magnetic metals, the net moment's fall with pressure was within 12% of the measured one in two of them, but three times too small in YFe₂, and in 29 crystals whose d ln m/d ln V was 1 or more, another meta-GGA found no magnetic order in half, and typically differed by a factor of two in the rest."}, "notes": ["r²SCAN can give V, Cr or Mn moments that are too large, or that the real metal lacks, and may then make it far too soft. In one test, on ten metals in which a third or more of the atoms were of those elements and had at least 1 μB, three bulk moduli were 24 to 43% below the measured ones, and the rest within 18%.", "The remaining notes are on the crystal's structure and ground state.", "r²SCAN puts the magnetic metals Cr, Fe and Co too low in energy beside many of their compounds, so one that has been made can seem unstable, most of all where that element is among its competing phases.", "r²SCAN can give a metal moments that are too large, or that the real one lacks, and can choose the wrong order.", "r²SCAN's large moments on Mn made several metals' volumes over 5% too large in our tests."], "values": {"log_moment_slope_with_log_volume": 0.71, "hydrostatic_bulk_modulus_GPa": 114}, "structure": {"cell": {"a": 11.277, "b": 3.847, "c": 8.133, "beta": 117.47}, "sites": [["Mn", "2a", 0, 0, 0], ["Mn", "4i", 0.081, 0, 0.7492], ["Mn", "4i", 0.2475, 0, 0.2526], ["Fe", "2d", 0, 0.5, 0.5], ["Fe", "4i", 0.3313, 0, 1.0032], ["Fe", "4i", 0.4171, 0, 0.7435], ["Ga", "4i", 0.1603, 0, 0.502]], "relaxed_in": "r²SCAN", "starting_structure": "a calculated one from the Alexandria database"}, "ground_state": {"method": "r²SCAN", "program": "dft", "energy_above_hull_meV_per_atom": 103, "magnetic_order": "ferrimagnetic"}, "notes_on_the_results": {"notes": ["With 2% less and more volume (steps of 0.02 in ln V), and the shape and atoms relaxed, in the same magnetic order, the pressure changes by +2.39 and −2.18 GPa, which is a bulk modulus of 114 GPa. Each 1% of volume changes a by 0.30%, b by 0.14% and c by 0.48%, and the angles too.", "The integral of the spin density's size, which is 2.71 μB per atom, changes by −1.43% when squeezed and by +1.40% when stretched, so d ln m/d ln V is 0.71. The net moment changes by −0.271 and +0.266 μB per formula unit."]}, "run_times": {"this_property": ["r²SCAN relaxation in a fixed cell, 9 runs (12 atoms, 648 k-points, spin-polarised): from 31 s (1 step) to 76 s (4 steps) on 16 vCPUs (AMD EPYC), summing to 8.7 min."]}}